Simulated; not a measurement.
{"formula": "La2Ir3PtAs4", "space_group": "P-4m2", "property": "electric field gradients and quadrupole couplings", "method": {"name": "r²SCAN", "program": "dft", "known_error": "These runs use the DFT code's usual PAW data, as the ground state did."}, "notes": ["The gradients are for atoms at rest. Vzz is the tensor's principal value of largest size. A coupling is the size of eQVzz/h, for the isotope's tabulated quadrupole moment Q (Stone, IAEA, INDC(NDS)-0833, 2021). A site's number counts its element's sites in the structure's order.", "Spin–orbit coupling is left out, which can move the gradients at and beside Ir and Pt. In our tests it moved some heavy elements' by next to nothing, and Bi's in Bi₂Se₃ by over half.", "The gradients are those of the magnetic state, whose order, uneven filling of the orbitals or slight distortion can give a site a gradient or an asymmetry that the structure's symmetry forbids. Where it makes a site's atoms differ, the largest is given. An NQR line leaves out the hyperfine field of that order, which would split it.", "The gradient at Ir depends on how its open d shell is filled, which spin–orbit coupling, left out here, can change. In our tests on four salts of Fe with nearly degenerate d orbitals, the splittings were mostly 1.6 to 3 times too large.", "The remaining notes are on the crystal's structure and ground state.", "The magnetic orders were compared without spin–orbit coupling, which is strong on Ir, and can change which is lowest."], "caution": "Some of these results are doubtful; see the notes after them.", "values": {"sites": {"La": {"Vzz_1e21_V_per_m2": 1.18, "asymmetry": 0.79, "isotope": "139La", "quadrupole_coupling_size_MHz": 5.86, "highest_NQR_line_MHz": 1.17}, "Ir1": {"Vzz_1e21_V_per_m2": -22.2, "asymmetry": 0.0, "Vzz_axis": "along c", "isotope": "191Ir", "quadrupole_coupling_size_MHz": 438, "highest_NQR_line_MHz": 219}, "Ir2": {"Vzz_1e21_V_per_m2": -5.72, "asymmetry": 0.03, "Vzz_axis": "along c (towards a neighbouring As)", "isotope": "191Ir", "quadrupole_coupling_size_MHz": 113, "highest_NQR_line_MHz": 56.5}, "Pt": {"Vzz_1e21_V_per_m2": null}, "As1": {"Vzz_1e21_V_per_m2": -4.9, "asymmetry": 0.0, "isotope": "75As", "quadrupole_coupling_size_MHz": 36.9, "highest_NQR_line_MHz": 18.4}, "As2": {"Vzz_1e21_V_per_m2": -5.19, "asymmetry": 0.0, "isotope": "75As", "quadrupole_coupling_size_MHz": 39.0, "highest_NQR_line_MHz": 19.5}, "As3": {"Vzz_1e21_V_per_m2": 2.36, "asymmetry": 0.38, "isotope": "75As", "quadrupole_coupling_size_MHz": 17.7, "highest_NQR_line_MHz": 9.08}}}, "structure": {"cell": {"a": 4.389, "c": 9.867}, "sites": [["La", "2g", 0, 0.5, 0.2542], ["Ir", "1a", 0, 0, 0], ["Ir", "2g", 0, 0.5, 0.6131], ["Pt", "1b", 0.5, 0.5, 0], ["As", "1c", 0.5, 0.5, 0.5], ["As", "1d", 0, 0, 0.5], ["As", "2g", 0, 0.5, 0.8618]], "relaxed_in": "r²SCAN", "starting_structure": "a calculated one from the Alexandria database"}, "ground_state": {"method": "r²SCAN", "program": "dft", "energy_above_hull_meV_per_atom": 60, "magnetic_order": "antiferromagnetic"}, "notes_on_the_results": {"notes": ["In 10²¹ V/m², Vzz comes out as −5.9 (asymmetry 0.00) at Pt. That isn't given as a value, since it's what is left of large parts that cancel, on which our codes have disagreed.", "By Löwdin's projections in the DFT code, Ir1's d orbitals hold 8.10 electrons, and dxy + dx²−y² − (dxz + dyz)/2 − dz² is −0.18, with z along the axis of Vzz; Ir2's d orbitals hold 8.08 electrons, and dxy + dx²−y² − (dxz + dyz)/2 − dz² is −0.14, with z along the axis of Vzz. These counts move charge from anions to cations, so they compare only between sites with like neighbours, and to about 0.03 electron. A positive imbalance makes Vzz more positive, but uneven p orbitals, which aren't counted, often outweigh it.", "The gradient at Ir1 and Ir2 is less sure than the known error says.", "At La, As1, As2 and As3, a coarser mesh of k-points may change the gradient by up to a quarter, or by 0.04 × 10²¹ V/m² where it is small.", "The remaining notes are on the crystal's structure and ground state.", "DFT often gives a metal weak moments that the real one lacks, so this one's may not be real.", "Spin–orbit coupling takes the ground state's largest spin moment from 0.39 to 0.24 μB."]}, "run_times": {"this_property": ["r²SCAN single point with electric field gradients (20 atoms, 500 k-points, spin-polarised): 5.5 min on 16 vCPUs (Intel Xeon).", "r²SCAN single point with electric field gradients on a coarser k-mesh as a check (20 atoms, 256 k-points, spin-polarised): 4.6 min on 4 vCPUs (Intel Xeon).", "r²SCAN single point (20 atoms, 256 k-points, spin-polarised): 80 s on 16 vCPUs (AMD EPYC).", "Together these used 2.1 vCPU-hours."]}}